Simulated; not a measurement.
{"formula": "Zr2Ni3P3", "space_group": "Pnma", "property": "relaxed structure and formation energy", "method": {"name": "r²SCAN", "program": "dft", "known_error": "On compounds other than oxides and halides in our tests, it missed measured formation enthalpies by 0.06 eV per atom and volumes by 1.6% on average. Its competing phases and elements may have used any of our builds. Put on one zero, their energies agreed within 0.13 meV per atom in nine of ten, but about one magnetic run in fifty ended in another state."}, "notes": ["A learned potential took the relaxation's first steps, and DFT finished it. No distortion of lower symmetry was looked for, except any that an order of spins or orbitals brings, so the crystal may be unstable against one.", "The hull is built from a list of measured and predicted phases of these elements, in the same method. Most of those were relaxed by a learned potential and then loosely by DFT, which in a few left the potential's cell as it was.", "In our tests the cohesive energies of 22 transition metals missed by 0.4 eV per atom on average, and a compound carries its elements' errors in proportion.", "The states at the Fermi level are averaged over about 0.1 eV.", "A label such as Zr1 counts that element's sites, in the structure's order.", "The formation energy is relative to ω-Zr (lower in r²SCAN than its usual form), ferromagnetic fcc Ni and black P (measured enthalpies usually start from red P or else from white P, which lies higher).", "Our list of phases has no other structure of this formula, so none was compared."], "values": {"formation_energy_eV_per_atom": -1.135, "energy_above_hull_meV_per_atom": 0, "cohesive_energy_eV_per_atom": 5.57, "band_gap_eV": 0.0, "states_at_fermi_level_per_eV_per_atom": 0.47, "unenhanced_sommerfeld_coefficient_mJ_per_K2_per_mol_of_atoms": 1.1, "density_g_per_cm3": 6.74, "volume_Å3_per_atom": 13.91, "magnetic_order": "none", "dimensions_of_bonding": 3, "is_polar": false, "nearest_neighbours_Å": {"Ni–P": 2.19, "Zr–P": 2.61}, "neighbours": {"Zr1": "6 P at 2.61 to 2.73 Å, 5 Ni (1 at 2.74, 2 at 2.91 and 2 at 3.03 Å) and 6 Zr at 3.62 to 3.73 Å [ZrP₆ octahedron, angles 79 to 96°]", "Zr2": "6 P (2 at 2.70, 2 at 2.73 and 2 at 2.85 Å), 9 Ni at 2.90 to 3.25 Å and 4 Zr (2 at 3.62, 1 at 3.63 and 1 at 3.71 Å) [ZrP₆ trigonal prism; 1 more P at 3.57 Å]", "Ni1 and Ni3": "4 P at 2.24 to 2.32 Å, 3 Ni at 2.48 to 2.67 Å and 5 Zr at 2.91 to 3.25 Å [NiP₄ tetrahedron, angles 98 to 117°]", "Ni2": "4 P (1 at 2.19, 1 at 2.25 and 2 at 2.26 Å), 2 Ni at 2.48 Å and 4 Zr (1 at 2.74, 2 at 2.90 and 1 at 2.92 Å) [NiP₄ tetrahedron, angles 101 to 117°]", "P1": "6 Ni (1 at 2.24, 1 at 2.25 and 4 at 2.32 Å) and 3 Zr (1 at 2.63 and 2 at 2.85 Å)", "P2": "4 Ni (2 at 2.26, 1 at 2.31 and 1 at 2.32 Å) and 4 Zr (2 at 2.69 and 2 at 2.73 Å)", "P3": "2 Ni at 2.19 and 2.25 Å (139° apart) and 5 Zr (2 at 2.61, 2 at 2.70 and 1 at 2.73 Å)"}, "lowest_mixture_of_other_formulas": [{"formula": "Zr6Ni20P13", "space_group": "P-6", "share_of_atoms": 0.375, "formation_energy_eV_per_atom": -0.939, "structure_is_from": "the Materials Project"}, {"formula": "Zr2NiP2", "space_group": "P6_3/mmc", "share_of_atoms": 0.337, "formation_energy_eV_per_atom": -1.42, "structure_is_from": "the Materials Project"}, {"formula": "ZrNi2P2", "space_group": "P-3m1", "share_of_atoms": 0.288, "formation_energy_eV_per_atom": -1.002, "structure_is_from": "Alexandria"}], "energy_above_that_mixture_meV_per_atom": -16}, "structure": {"cell": {"a": 12.276, "b": 3.625, "c": 10.001}, "sites": [["Zr", "4c", 0.0041, 0.25, 0.1631], ["Zr", "4c", 0.2908, 0.25, 0.0736], ["Ni", "4c", 0.0169, 0.25, 0.596], ["Ni", "4c", 0.2822, 0.25, 0.3652], ["Ni", "4c", 0.3351, 0.25, 0.7758], ["P", "4c", 0.101, 0.25, 0.3975], ["P", "4c", 0.1464, 0.25, 0.7631], ["P", "4c", 0.3712, 0.25, 0.5553]], "relaxed_in": "r²SCAN", "before_relaxation": {"source": "a calculated one from the Materials Project", "space_group": "Pnma", "cell": {"a": 12.261, "b": 3.626, "c": 10}, "sites": [["Zr", "4c", 0.0044, 0.25, 0.163], ["Zr", "4c", 0.291, 0.25, 0.0731], ["Ni", "4c", 0.0165, 0.25, 0.5963], ["Ni", "4c", 0.2824, 0.25, 0.3647], ["Ni", "4c", 0.3346, 0.25, 0.7752], ["P", "4c", 0.1009, 0.25, 0.3974], ["P", "4c", 0.1461, 0.25, 0.7629], ["P", "4c", 0.371, 0.25, 0.5551]]}}, "notes_on_the_results": {"notes": ["Through its 6 P, Zr1 shares a face with 1 Ni, edges with 6 Zr and 4 Ni, and corners with 8 Zr (Zr–P–Zr 120 to 151°) and 9 Ni. Through its 6 P, Zr2 shares faces with 2 Zr, edges with 2 Zr and 9 Ni, and corners with 8 Zr (Zr–P–Zr 120 to 151°) and 6 Ni. Through its 4 P, Ni1 shares edges with 5 Zr and 3 Ni, and corners with 3 Zr and 12 Ni (Ni–P–Ni 103 to 147°). Through its 4 P, Ni2 shares a face with 1 Zr, edges with 3 Zr and 2 Ni, and corners with 7 Zr and 8 Ni (Ni–P–Ni 107 to 139°). Through its 4 P, Ni3 shares edges with 5 Zr and 3 Ni, and corners with 5 Zr and 8 Ni (Ni–P–Ni 103 to 147°).", "The relaxed crystal is itself among the listed phases, one from the Materials Project, and the Materials Project or the COD lists a sample in its space group.", "No lower state came from starting with parallel or opposed spins."]}, "run_times": {"relaxation_and_ground_state": ["The learned potential PET-OMat, first guess at the structure, which DFT may not use (32 atoms): 9 s on 4 vCPUs (Intel Xeon).", "r²SCAN single point (32 atoms, 24 k-points, spin-polarised): 55 s on 4 vCPUs (AMD EPYC).", "r²SCAN single point, 12 runs: from 17 s (32 atoms, 108 k-points, light settings) to 78 s (64 atoms, 54 k-points, spin-polarised, light settings) on 16 vCPUs (AMD EPYC), summing to 7.1 min.", "r²SCAN relaxation (32 atoms, 80 k-points, 6 steps): 37 s on 16 vCPUs (AMD EPYC).", "r²SCAN single point with band energies (32 atoms, 108 k-points, bands at 117 k-points): 51 s on 16 vCPUs (AMD EPYC).", "Together these used 2.4 vCPU-hours."]}}